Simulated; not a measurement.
{"formula": "BaAg2F8", "space_group": "I-4", "property": "refractive index and optical absorption", "method": {"name": "r²SCAN by independent particles, moved to HSE06's gap, without excitons, local fields, phonons or spin–orbit coupling", "program": "dft", "known_error": "In our tests on 54 crystals with direct gaps over 1.2 eV, it missed the refractive index measured below the gap by 3% on average, while Abbe numbers were about a quarter too high, and absorption near the edge was often only half the measured."}, "notes": ["If this gap lies between the filled and the empty d levels of Ag, excitations within that shell can absorb light far below it.", "The onsets share the error of HSE06's gap. In our one test on a compound with trivalent Cu, Ag or Au, the mixed-valent AgO, HSE06's gap was a few tenths of an eV narrower than the measured one, though it often overstates other metals' gaps between d levels.", "Coordinates of k are in the reciprocal axes of the conventional cell.", "The remaining notes are on the crystal's structure and ground state.", "In our tests on oxides and fluorides of Cu or Ag that is beyond divalent, the gap in r²SCAN was typically 45 to 65% narrower than HSE06's, which may itself be too wide."], "caution": "Some of these results are doubtful; see the notes after them.", "structure": {"cell": {"a": 9.769, "c": 7.175}, "sites": [["Ag", "8g", 0.1607, 0.2166, 0.6182], ["Ba", "2a", 0, 0, 0], ["Ba", "2c", 0, 0.5, 0.25], ["F", "8g", 0.0213, 0.827, 0.7011], ["F", "8g", 0.041, 0.7822, 0.2878], ["F", "8g", 0.105, 0.6065, 0.9562], ["F", "8g", 0.1577, 0.2482, 0.025]], "relaxed_in": "r²SCAN", "starting_structure": "a guess, made by putting other elements into another crystal's structure, and relaxing or resizing it with learned potentials"}, "values": {"refractive_index_at_long_wavelengths": 1.72, "electronic_permittivity": 2.97, "refractive_index_at_589_nm": 1.77, "refractive_index_at_589_nm_by_polarisation": {"across c": 1.85, "along c": 1.59}, "birefringence_at_long_wavelengths": 0.23, "birefringence_at_589_nm": 0.261, "abbe_number": 21, "onset_of_direct_absorption_at_1_per_μm_eV": 3.99, "onset_above_band_gap_eV": 0.04, "onset_of_direct_absorption_at_10_per_μm_eV": 4.17, "direct_absorption_at_589_nm_per_μm": 0, "efficiency_of_an_ideal_solar_cell_0.5_μm_thick_by_direct_absorption_percent": 0.0}, "ground_state": {"method": "r²SCAN", "program": "dft", "energy_above_hull_meV_per_atom": 0, "magnetic_order": "none"}, "notes_on_the_results": {"notes": ["Every transition is moved up by 1.64 eV, which makes the least direct gap 3.97 eV, as in HSE06. That is also its band gap, to within 0.02 eV.", "The transition across r²SCAN's least direct gap, at the zone-boundary point k = (0.5, 0, 0.5), is forbidden or nearly so: its Kane energy 2|p|²/m is under 0.01 eV. The first transition at that point whose mean Kane energy is 1 eV or more lies 2.31 eV higher.", "The polarisations' onsets lie close together: their spread, from where one reaches 1 per μm to where all do, is 0.02 eV.", "Up to 11 eV, the mean ε₂, smoothed, has peaks of 1.1 at 4.3 eV, 2.8 at 5.4 eV, 8.8 at 6.5 eV and 0.25 at 7.5 eV.", "Spin–orbit coupling, which is left out, narrows the band gap by 0.05 eV, and may move the onsets by as much.", "In hindsight, the test on AgO probably shows no error of HSE06's."]}, "run_times": {"this_property": ["HSE06 single point with band energies (22 atoms, 45 k-points, bands at 4 k-points): 81 s on 16 vCPUs (AMD EPYC).", "r²SCAN single point with independent-particle optics, 2 runs (22 atoms, 45 k-points): 34 s (1 k-point for the optics, 43 empty bands) and 7.0 min (81 empty bands) on 4 vCPUs (AMD EPYC).", "Together these used 52 vCPU-minutes."]}}